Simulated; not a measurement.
{"material": "amorphous SiO₂/largely crystalline HfO₂ with an oxide layer of 75% Al and 25% Ag", "family": "dipole layers between amorphous silica and largely crystalline hafnia", "design": {"dopant": "Al", "codopant": "Ag", "share": 25}, "added_cations_1e14_per_cm2": {"Ag": 1.81, "Al": 5.44}, "method": "Learned potentials made this structure. NEP89 quenched the two films, and PET-MAD relaxed them, and then, with every mass set to 25 u, melted the middle of the stack at 5000 K, held it at 3200 K for 4.5 ps, cooled it to 1400 K in 9 ps and then to 100 K, and relaxed it. r²SCAN at 500 eV (PAW, Γ point, dipole correction) then relaxed it for up to 12 steps, towards 0.12 eV/Å. Atoms tagged 0 stayed where the potentials put them, and those tagged 2 moved as one body. The undoped stacks' and crystalline oxides' values were calculated beforehand in the DFT code, with the same PAW files. A threshold shift is the vacuum step of a blank, which is the same stack with a layer of HfO₂, less this stack's.", "check_against_measurements": "This method missed its check: for six elements, differences between mean shifts were 0.32 V off, where 0.25 was allowed and predicting no change gives 0.44. That supports a large change's direction, and not its size. The other quantities are unchecked. No measured shift was compared for Ag. Measured with Al alone, in other stacks: +40 mV for each 10¹⁴/cm² (Suarez-Segovia et al., IEEE Electron Device Letters), and +0.12 V for 0.56 nm of its oxide (Zheng et al., IEEE Transactions on Electron Devices, 2022).", "limits": "There is no silicon channel, gate metal or fixed charge, and the layer was put at the interface by hand. The potentials have no explicit long-range electrostatics. PET-MAD's energies favour large dipoles more than r²SCAN's do, so it probably exaggerates differences between layers. The slab's free faces can set its gap. The melt's height is fixed by an assumed volume for each oxide, which the added thickness mostly repeats.", "note": "This is one small glass. Its step scatters from glass to glass by 0.6 to 1.2 V, depending on the layer, so only the mean of many is a prediction. A state's shares are as the DFT code divides it among the atoms, and another division would give other shares.", "zero_of_the_shifts": "The blank only adds HfO₂ to HfO₂, which should shift nothing, yet its vacuum step lies 0.26 ± 0.05 V from that of the stack with no layer, for an unknown cause. So the zero of these shifts is unsure by about that much, and those from the blank were mostly more negative than the measured ones.", "threshold_shift_of_all_cells_V": {"mean": -0.353, "standard_error": 0.078, "cells": 125, "mean_from_the_stack_with_no_layer": -0.095}, "r2SCAN": {"vacuum_step_hafnia_less_silica_eV": 0.345, "slab_gap_eV": 3.253, "highest_filled_state_shares": {"O": 0.45, "Si": 0.01, "Hf": 0.01, "Ag": 0.52, "Al": 0.0}, "lowest_empty_state_shares": {"O": 0.59, "Si": 0.17, "Hf": 0.02, "Ag": 0.22, "Al": 0.0}, "threshold_shift_V": -1.89, "largest_force_left_eV_per_angstrom": 0.069, "dopants": {"Ag": {"effective_coordination_number": 4.76, "oxygen_bond_angstrom": 2.461, "share_of_its_oxygens_on_Si": 0.89, "share_of_its_oxygens_on_Hf": 0.22}, "Al": {"effective_coordination_number": 4.28, "oxygen_bond_angstrom": 1.795, "share_of_its_oxygens_on_Si": 0.25, "share_of_its_oxygens_on_Hf": 0.79}}, "Si_O_Si_bridges": 44, "oxygens_on_one_Si": 8, "O_O_bonds": 0}, "structure_from_the_learned_potentials": {"cell_angstrom": [10.5, 10.5, 29.0], "elements": "O Si Si Si O O O Si O O O O O O O Si O O Si Si O O Si O O Si O O Si O Si O Si O Si O O O Si O O O O O Si Si O O O Si O O O O Si O O Si O O O O O Si O Si O Si Si Si O O O O O Hf O Hf O O Hf Hf Hf Hf Hf O O O Hf O O O O Hf O Hf O O O O O O O O O O O O O Hf O Hf Hf O Hf Hf O O O O Hf Hf O O O Hf O O Hf O Hf Hf Hf O O O Hf O O O O Hf O O O Ag Ag O O Al O O O Al O O Al O Al Al O Al", "tags": "111010100110101011000100100011101000011111101111011010101000010100111010111121111111212121222221221212221222122122211111211122211122221122122121111111111111111111", "positions_angstrom": [[1.185, 8.272, 12.99], [6.215, 9.552, 10.666], [1.959, 7.178, 12.152], [6.634, 8.382, 7.71], [5.528, 4.224, 13.374], [3.826, 2.789, 9.025], [7.654, 10.147, 11.188], [9.465, 2.589, 8.478], [0.504, 2.255, 8.014], [7.937, 5.305, 13.9], [1.51, 7.3, 10.584], [0.215, 10.23, 7.972], [5.757, 8.368, 11.684], [9.564, 5.928, 6.291], [5.09, 0.17, 10.647], [0.152, 10.073, 6.336], [0.237, 3.072, 11.91], [6.421, 3.168, 11.217], [8.408, 1.641, 6.041], [4.251, 2.934, 7.485], [5.741, 6.997, 7.712], [6.074, 1.72, 13.588], [5.97, 5.375, 7.633], [7.142, 5.053, 6.569], [6.794, 5.718, 11.575], [5.689, 0.572, 6.303], [8.088, 7.968, 7.167], [10.138, 7.206, 8.601], [10.417, 1.666, 11.108], [1.476, 5.528, 12.56], [6.069, 4.682, 10.612], [8.391, 1.663, 7.676], [3.538, 3.504, 10.476], [6.766, 9.087, 9.152], [2.854, 0.858, 6.349], [1.548, 0.157, 5.677], [4.211, 0.313, 5.633], [1.182, 1.079, 10.207], [10.432, 7.111, 10.18], [7.764, 2.304, 15.838], [4.452, 4.835, 10.619], [10.042, 9.482, 15.227], [2.014, 4.028, 10.427], [4.683, 4.481, 7.186], [8.996, 9.521, 11.819], [4.904, 7.891, 12.983], [5.736, 6.748, 13.755], [9.282, 2.172, 10.026], [3.076, 2.492, 6.424], [6.623, 1.32, 15.13], [10.211, 5.516, 10.657], [6.43, 4.784, 9.069], [9.583, 8.298, 10.891], [9.149, 4.119, 8.081], [6.543, 5.494, 13.193], [2.651, 0.53, 7.959], [3.538, 7.219, 12.372], [9.586, 7.378, 7.068], [9.504, 0.503, 5.643], [8.792, 3.213, 5.642], [6.974, 1.133, 5.452], [3.996, 2.612, 11.812], [6.045, 9.573, 6.797], [5.486, 2.828, 12.565], [5.433, 1.809, 7.34], [8.686, 4.574, 6.588], [9.942, 0.383, 11.96], [8.5, 9.214, 14.835], [0.801, 4.531, 11.381], [1.196, 0.878, 8.593], [7.433, 10.423, 15.001], [10.424, 8.464, 6.17], [9.91, 0.21, 18.464], [3.521, 5.745, 18.665], [1.602, 7.842, 19.883], [1.219, 4.836, 14.733], [10.176, 1.361, 21.732], [3.029, 3.894, 19.294], [3.391, 0.165, 17.398], [8.518, 5.146, 19.455], [2.829, 1.942, 15.907], [10.224, 3.941, 19.401], [10.387, 8.887, 19.325], [6.528, 9.216, 19.39], [6.676, 5.14, 23.121], [1.736, 5.403, 16.482], [4.928, 9.092, 23.485], [4.854, 3.156, 19.988], [4.928, 7.724, 22.015], [3.729, 7.981, 17.619], [3.172, 3.889, 21.535], [6.676, 6.608, 21.726], [10.18, 3.889, 21.538], [10.176, 5.138, 23.124], [3.174, 1.36, 21.73], [8.364, 1.486, 18.049], [4.924, 3.842, 23.486], [1.429, 9.088, 23.487], [4.864, 7.939, 19.922], [10.175, 6.608, 21.731], [1.375, 2.79, 19.881], [1.428, 3.842, 23.498], [1.426, 1.031, 23.547], [8.426, 1.035, 23.546], [8.604, 8.863, 13.225], [8.423, 6.286, 23.544], [6.683, 3.887, 21.538], [4.927, 1.033, 23.54], [6.168, 5.466, 18.479], [4.927, 2.474, 22.014], [6.684, 9.137, 21.532], [3.484, 9.258, 15.812], [1.426, 7.723, 22.012], [1.425, 6.285, 23.545], [8.427, 7.725, 22.013], [1.795, 6.835, 17.809], [6.464, 2.319, 18.189], [2.079, 7.934, 15.571], [4.952, 0.077, 19.29], [1.157, 1.655, 16.79], [10.176, 10.385, 23.118], [3.168, 9.386, 19.273], [1.675, 0.106, 19.67], [6.453, 7.796, 17.968], [3.178, 6.609, 21.73], [6.679, 10.388, 23.117], [10.178, 9.138, 21.531], [8.44, 2.512, 19.867], [6.689, 3.848, 19.46], [8.397, 8.14, 19.795], [1.426, 2.476, 22.021], [8.428, 2.478, 22.019], [3.176, 10.385, 23.117], [8.432, 3.843, 23.496], [7.341, 10.336, 18.042], [2.575, 3.398, 14.63], [3.175, 5.137, 23.122], [6.68, 1.359, 21.727], [8.009, 7.851, 15.564], [4.928, 6.285, 23.548], [8.43, 9.092, 23.488], [8.129, 6.605, 18.132], [3.176, 9.137, 21.53], [3.662, 2.714, 17.736], [4.611, 8.954, 14.147], [3.64, 0.22, 12.528], [6.586, 1.546, 9.502], [2.776, 0.296, 14.759], [9.532, 3.165, 17.624], [4.907, 1.346, 17.914], [10.14, 3.797, 14.877], [10.094, 7.274, 18.043], [10.394, 6.602, 14.685], [8.716, 6.336, 15.052], [5.289, 1.21, 16.058], [8.426, 5.346, 16.511], [8.914, 3.676, 16.049], [1.39, 9.098, 17.788], [1.162, 0.414, 17.974], [4.941, 6.82, 18.458], [1.157, 5.186, 19.017], [0.619, 8.222, 14.656]]}, "structure_after_r2SCAN": {"cell_angstrom": [10.5, 10.5, 29.0], "elements": "O Si Si Si O O O Si O O O O O O O Si O O Si Si O O Si O O Si O O Si O Si O Si O Si O O O Si O O O O O Si Si O O O Si O O O O Si O O Si O O O O O Si O Si O Si Si Si O O O O O Hf O Hf O O Hf Hf Hf Hf Hf O O O Hf O O O O Hf O Hf O O O O O O O O O O O O O Hf O Hf Hf O Hf Hf O O O O Hf Hf O O O Hf O O Hf O Hf Hf Hf O O O Hf O O O O Hf O O O Ag Ag O O Al O O O Al O O Al O Al Al O Al", "tags": "111010100110101011000100100011101000011111101111011010101000010100111010111121111111212121222221221212221222122122211111211122211122221122122121111111111111111111", "positions_angstrom": [[1.221, 8.343, 12.897], [6.234, 9.582, 10.653], [1.997, 7.23, 12.087], [6.634, 8.382, 7.71], [5.541, 4.266, 13.351], [3.826, 2.789, 9.025], [7.674, 10.196, 11.142], [9.465, 2.589, 8.478], [0.504, 2.255, 8.014], [7.96, 5.384, 13.817], [1.538, 7.335, 10.521], [0.215, 10.23, 7.972], [5.801, 8.406, 11.681], [9.564, 5.928, 6.291], [5.105, 0.196, 10.609], [0.152, 10.073, 6.336], [0.267, 3.111, 11.886], [6.404, 3.214, 11.194], [8.408, 1.641, 6.041], [4.251, 2.934, 7.485], [5.741, 6.997, 7.712], [6.099, 1.754, 13.514], [5.97, 5.375, 7.633], [7.142, 5.053, 6.569], [6.752, 5.781, 11.544], [5.689, 0.572, 6.303], [8.088, 7.968, 7.167], [10.138, 7.206, 8.601], [10.434, 1.694, 11.112], [1.532, 5.581, 12.497], [6.044, 4.72, 10.603], [8.391, 1.663, 7.676], [3.527, 3.538, 10.454], [6.766, 9.087, 9.152], [2.854, 0.858, 6.349], [1.548, 0.157, 5.677], [4.211, 0.313, 5.633], [1.184, 1.084, 10.202], [10.449, 7.144, 10.173], [7.824, 2.381, 15.713], [4.429, 4.878, 10.578], [10.072, 9.562, 15.12], [2.005, 4.061, 10.372], [4.683, 4.481, 7.186], [9.007, 9.56, 11.786], [4.927, 7.941, 12.966], [5.723, 6.785, 13.753], [9.293, 2.191, 10.026], [3.076, 2.492, 6.424], [6.672, 1.389, 15.054], [10.218, 5.561, 10.665], [6.43, 4.784, 9.069], [9.602, 8.346, 10.855], [9.149, 4.119, 8.081], [6.54, 5.548, 13.166], [2.651, 0.53, 7.959], [3.575, 7.28, 12.315], [9.586, 7.378, 7.068], [9.504, 0.503, 5.643], [8.792, 3.213, 5.642], [6.974, 1.133, 5.452], [3.989, 2.663, 11.791], [6.045, 9.573, 6.797], [5.476, 2.873, 12.541], [5.433, 1.809, 7.34], [8.686, 4.574, 6.588], [9.947, 0.417, 11.958], [8.526, 9.276, 14.777], [0.819, 4.571, 11.356], [1.196, 0.878, 8.593], [7.453, 10.477, 14.925], [10.424, 8.464, 6.17], [9.973, 0.343, 18.349], [3.576, 5.881, 18.536], [1.655, 7.996, 19.745], [1.259, 4.923, 14.67], [10.236, 1.52, 21.604], [3.089, 4.036, 19.185], [3.445, 0.3, 17.298], [8.579, 5.289, 19.308], [2.906, 2.056, 15.81], [10.287, 4.089, 19.282], [10.434, 9.028, 19.198], [6.583, 9.35, 19.264], [6.736, 5.299, 22.992], [1.734, 5.502, 16.414], [4.988, 9.251, 23.356], [4.917, 3.308, 19.856], [4.988, 7.883, 21.886], [3.773, 8.118, 17.514], [3.232, 4.048, 21.406], [6.736, 6.767, 21.598], [10.24, 4.048, 21.409], [10.236, 5.297, 22.995], [3.234, 1.519, 21.601], [8.428, 1.62, 17.96], [4.984, 4.002, 23.357], [1.489, 9.248, 23.358], [4.921, 8.076, 19.794], [10.235, 6.767, 21.602], [1.437, 2.93, 19.738], [1.488, 4.001, 23.369], [1.486, 1.19, 23.419], [8.486, 1.194, 23.418], [8.592, 8.881, 13.173], [8.483, 6.446, 23.416], [6.743, 4.046, 21.409], [4.987, 1.192, 23.411], [6.218, 5.618, 18.368], [4.987, 2.633, 21.885], [6.744, 9.296, 21.403], [3.487, 9.362, 15.747], [1.486, 7.882, 21.883], [1.485, 6.444, 23.416], [8.487, 7.884, 21.884], [1.838, 6.966, 17.715], [6.528, 2.469, 18.069], [2.116, 8.012, 15.462], [5.017, 0.225, 19.182], [1.223, 1.79, 16.667], [10.236, 10.544, 22.989], [3.225, 9.539, 19.177], [1.734, 0.249, 19.555], [6.49, 7.946, 17.831], [3.238, 6.768, 21.602], [6.739, 10.548, 22.988], [10.238, 9.297, 21.402], [8.499, 2.653, 19.749], [6.752, 4.002, 19.333], [8.447, 8.283, 19.661], [1.486, 2.635, 21.892], [8.488, 2.637, 21.89], [3.236, 10.544, 22.988], [8.492, 4.002, 23.367], [7.398, 10.476, 17.926], [2.639, 3.511, 14.53], [3.235, 5.297, 22.993], [6.74, 1.519, 21.598], [8.066, 7.91, 15.521], [4.988, 6.444, 23.419], [8.49, 9.251, 23.359], [8.178, 6.752, 17.992], [3.236, 9.296, 21.401], [3.722, 2.848, 17.626], [4.645, 9.022, 14.108], [3.653, 0.233, 12.476], [6.603, 1.585, 9.514], [2.825, 0.401, 14.66], [9.6, 3.271, 17.506], [4.973, 1.494, 17.824], [10.174, 3.888, 14.749], [10.148, 7.417, 17.912], [10.426, 6.685, 14.562], [8.763, 6.403, 14.958], [5.337, 1.332, 15.974], [8.475, 5.425, 16.412], [8.966, 3.76, 15.942], [1.445, 9.253, 17.642], [1.222, 0.563, 17.866], [4.99, 6.962, 18.331], [1.208, 5.346, 18.942], [0.653, 8.3, 14.564]]}, "run_times": ["melt and quench of 2 cells with the learned potential PET-MAD, 64 runs (162 atoms): 2,179 to 6,500 s each on 4 vCPUs (AMD EPYC, Intel Xeon).", "r²SCAN relaxation, 127 runs (162 atoms): 92 to 948 s each on 16 vCPUs (AMD EPYC, Intel Xeon).", "HSE06 single point, 4 runs (162 atoms): 328 to 1,134 s each on 16 vCPUs (AMD EPYC, Intel Xeon)."]}